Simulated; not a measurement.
{"material": "amorphous As₂₀Sb₂₀Te₆₀", "family": "chalcogenide glasses", "design": {"Ge": 0, "As": 20, "Sb": 20, "Si": 0, "Ga": 0, "chalcogens": {"Te": 100}}, "nominal_atomic_percent": {"As": 20, "Sb": 20, "Te": 60.0}, "method": "One small cell of this glass, which a learned potential quenched from the melt. r²SCAN-D3 in the DFT code relaxed the atoms without spin, in a cell whose volume the potential had set, and HSE06 was run on the result. A gap lies between a cell's highest filled and lowest empty levels at Γ. The gap without tail states leaves about four orbitals per hundred atoms out of each band. The formation energy is from the elements' crystals, with no correction. The quench is many orders of magnitude faster than any real melt's, and the glass has no hydrogen or pores, so a deposited film may be denser or lighter. This composition may crystallise or unmix when it is really melted. In tests r²SCAN-D3 lowered the potential's resting cells by 20 to 75 meV/atom, so the potential's structures are approximate. No glass with Sb and without Ge was compared with measurements. In such selenides this potential has given Sb four Se at 2.72 Å, where measured Ge–Ga–Sb–Se glasses have three at 2.58 Å, so this network may be its artefact.", "check_against_measurements": "None of these values has been checked against measurements.", "atoms_in_the_cell": {"As": 16, "Sb": 16, "Te": 48}, "shows_crystalline_order": false, "formation_energy_ev_per_atom": 0.061, "r2scan_gap_ev": 0.452, "r2scan_gap_without_tail_states_ev": 0.907, "hse06_gap_ev": 0.706, "hse06_gap_without_tail_states_ev": 1.189, "relaxation": {"converged": true, "steps": 20, "energy_change_ev": -3.661, "largest_force_left_ev_per_angstrom": 0.051}, "structure_from_the_learned_potential": {"cubic_cell_side_angstrom": 13.851, "positions_angstrom": {"As": [[3.377, 7.093, 4.532], [9.771, 6.656, 8.243], [8.843, 7.134, 5.248], [1.042, 12.27, 11.006], [10.857, 8.528, 4.896], [5.485, 5.724, 4.501], [5.292, 12.714, 8.752], [6.768, 2.49, 2.276], [11.419, 8.404, 7.344], [12.348, 2.594, 7.252], [12.876, 2.294, 13.756], [0.014, 6.224, 6.63], [2.298, 3.843, 0.242], [1.587, 6.043, 1.098], [6.333, 7.273, 2.749], [12.32, 7.069, 3.432]], "Sb": [[4.266, 1.085, 4.848], [2.998, 7.321, 13.032], [4.737, 3.834, 11.811], [3.237, 13.551, 2.324], [4.716, 11.107, 12.365], [9.093, 0.871, 5.958], [9.538, 11.166, 3.929], [8.186, 1.981, 12.169], [8.287, 9.316, 11.974], [0.636, 9.958, 1.181], [1.43, 12.841, 6.71], [13.247, 6.281, 13.368], [12.772, 0.1, 3.666], [3.981, 8.401, 6.845], [7.307, 12.533, 0.714], [10.806, 12.864, 11.812]], "Te": [[13.724, 4.402, 8.544], [11.7, 13.055, 9.043], [5.387, 1.226, 0.387], [11.427, 12.457, 5.756], [7.604, 3.409, 5.822], [7.216, 12.402, 11.624], [11.843, 4.126, 5.138], [3.522, 9.269, 1.247], [5.219, 6.4, 8.426], [1.483, 7.93, 8.34], [13.384, 12.789, 13.116], [10.986, 10.038, 11.727], [10.823, 2.569, 11.216], [8.995, 6.499, 12.229], [1.23, 12.019, 3.863], [3.086, 13.498, 12.263], [3.957, 0.976, 9.713], [11.692, 4.352, 1.001], [10.484, 2.261, 3.545], [0.553, 8.557, 3.91], [8.319, 9.832, 0.96], [5.632, 5.99, 13.452], [0.924, 2.196, 1.842], [9.652, 0.373, 0.644], [0.656, 3.579, 12.015], [5.01, 11.371, 2.868], [4.535, 3.823, 2.952], [2.003, 5.043, 5.332], [8.089, 13.338, 8.441], [7.45, 13.228, 4.144], [7.888, 8.479, 8.666], [8.748, 6.227, 2.756], [0.237, 0.504, 9.571], [3.11, 5.349, 9.978], [4.249, 12.291, 6.336], [11.49, 12.031, 1.97], [9.741, 10.45, 7.874], [1.671, 1.693, 5.805], [11.159, 6.653, 10.558], [10.024, 3.051, 8.553], [13.81, 10.185, 7.9], [4.107, 10.476, 9.715], [6.916, 8.93, 4.772], [0.679, 9.007, 12.184], [7.028, 3.754, 10.15], [5.434, 2.477, 7.249], [11.778, 8.294, 1.129], [8.085, 3.906, 0.46]]}}, "structure_relaxed_by_dft": {"cubic_cell_side_angstrom": 13.851, "positions_angstrom": {"As": [[3.11, 6.881, 4.602], [9.432, 7.021, 8.11], [8.891, 6.667, 5.053], [1.053, 11.513, 11.052], [10.645, 8.306, 4.662], [5.325, 5.774, 4.353], [5.304, 12.512, 8.785], [6.744, 2.615, 2.119], [11.213, 8.452, 7.071], [12.277, 2.682, 7.376], [13.091, 2.218, 0.147], [0.182, 6.144, 6.683], [2.542, 3.918, 0.116], [1.746, 6.211, 0.675], [6.236, 7.461, 2.772], [12.493, 7.071, 3.576]], "Sb": [[4.311, 0.868, 5.126], [3.202, 7.834, 12.798], [4.885, 4.275, 11.934], [3.399, 13.631, 1.937], [4.653, 10.887, 12.485], [9.081, 0.952, 5.995], [9.22, 10.971, 3.911], [8.007, 1.837, 11.653], [8.251, 9.111, 11.962], [0.465, 10.074, 1.657], [1.105, 12.66, 6.931], [13.224, 6.179, 13.247], [12.947, 0.097, 3.505], [3.736, 8.453, 6.772], [7.373, 12.664, 0.862], [10.72, 12.533, 12.02]], "Te": [[13.789, 4.404, 8.639], [11.823, 13.314, 9.493], [5.458, 1.289, 0.243], [12.146, 12.995, 6.065], [7.517, 3.271, 5.51], [7.058, 12.322, 11.777], [11.909, 4.009, 5.156], [3.261, 8.923, 1.778], [5.281, 6.657, 8.379], [1.339, 8.062, 8.189], [13.34, 12.72, 13.069], [10.905, 9.769, 11.478], [10.704, 2.478, 10.88], [8.951, 6.338, 11.917], [1.478, 12.082, 3.574], [2.865, 13.052, 12.999], [3.974, 0.845, 9.484], [12.001, 4.413, 1.198], [10.598, 2.138, 3.409], [0.118, 9.149, 4.322], [8.503, 9.95, 1.271], [6.09, 6.276, 13.485], [1.24, 2.288, 1.899], [9.663, 0.828, 0.829], [0.734, 3.253, 12.094], [4.988, 11.153, 2.159], [4.523, 3.926, 2.671], [2.299, 4.842, 5.976], [7.924, 13.492, 8.335], [7.466, 13.239, 4.053], [7.769, 9.155, 8.799], [8.498, 6.141, 2.47], [1.181, 0.27, 9.476], [3.28, 5.865, 10.136], [4.368, 12.12, 6.333], [11.311, 12.061, 2.121], [9.684, 10.735, 7.505], [1.589, 1.384, 5.689], [11.08, 6.656, 10.12], [9.834, 3.199, 8.305], [13.191, 10.864, 9.051], [3.623, 10.41, 9.89], [7.014, 8.618, 5.087], [0.677, 9.019, 12.24], [6.905, 3.814, 9.991], [5.361, 2.548, 7.133], [11.922, 8.064, 1.166], [8.506, 3.458, 0.205]]}}, "run_times": ["a learned potential's quench at 0.5 K/ps in LAMMPS, 4 melts to a run, 4 runs (400 atoms): 4,935 to 5,961 s each on 4 vCPUs (AMD EPYC).", "a learned potential's quench of 6 small cells in LAMMPS (80 atoms): 234 s on 4 vCPUs (AMD EPYC).", "r²SCAN-D3 relaxation, 6 runs (80 atoms): 276 to 518 s each on 16 vCPUs (AMD EPYC).", "r²SCAN-D3 single point, 6 runs (80 atoms): 13 to 16 s each on 16 vCPUs (AMD EPYC, Intel Xeon).", "HSE06 single point, 6 runs (80 atoms): 39 to 51 s each on 16 vCPUs (AMD EPYC)."]}